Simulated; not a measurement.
{"formula": "Cu3Ta7O19", "space_group": "P6_3/m", "property": "surface energy and band edges", "of": {"face": "(1 0 -1 0)", "terminations": ["3 O, with Ta2O2 at 0.28 Å beneath it as cut", "2 O, with 3 O at 0.17 Å beneath it as cut"]}, "method": {"name": "r²SCAN on a slab", "program": "dft"}, "notes": ["The cut breaks 14.3 Ta–O (2.00 to 2.43 Å) bonds per nm², for the two new faces together.", "The slab's two sides differ, so its energy and stress are their means, and any pair of numbers is in the order of the terminations.", "The slab is bare and stoichiometric. A learned potential (PET-OMat) chose its cut.", "The values leave out spin–orbit coupling.", "The remaining notes are on the crystal's structure and ground state.", "r²SCAN binds monovalent Cu in oxides too weakly against divalent Cu and the metal, by about 0.1 eV for each Cu atom in our test against measurement. So it makes Cu₂O unstable against CuO and Cu, though the real one is stable.", "r²SCAN puts Cu's and Ag's filled d levels too high, so such a compound's gap is typically 0.8 to 1.5 eV too narrow, and can close."], "caution": "Some of these results are doubtful; see the notes after them.", "values": {"mean_surface_energy_J_per_m2": null, "ionisation_energy_eV": null, "electron_affinity_eV": null}, "structure": {"cell": {"a": 6.229, "c": 20.213}, "sites": [["Cu", "6g", 0.5, 0, 0], ["Ta", "2b", 0, 0, 0], ["Ta", "12i", 0.0295, 0.3354, 0.1566], ["O", "4e", 0, 0, 0.1623], ["O", "4f", "1/3", "2/3", 0.1376], ["O", "6h", 0.0749, 0.362, 0.25], ["O", "12i", 0.029, 0.2773, 0.0563], ["O", "12i", 0.0855, 0.4196, 0.6543]], "relaxed_in": "r²SCAN", "starting_structure": "a calculated one from the Materials Project", "slab": {"atoms": 174, "thickness_A": 16.2, "surface_cell": {"a": 6.23, "b": 20.21, "gamma": 90.0}}}, "ground_state": {"method": "r²SCAN", "program": "dft", "energy_above_hull_meV_per_atom": 20, "magnetic_order": "none"}, "notes_on_the_results": {"notes": ["As cut, the slab has an electric field inside, from a polar cut or from charge that passes between its sides, and it wasn't relaxed. Another termination of this face needn't have one. Such a field tilts a slab's levels, and makes its energy depend on its thickness. So its figures are unreliable, and none is given as a value."], "on_the_method": {"known_error": "None applies, since it gives no value."}}, "run_times": {"this_property": ["The learned potential PET-OMat, first guess at the structure, which DFT may not use (58 atoms): 28 s on 4 vCPUs (AMD EPYC).", "The learned potential PET-OMat, screening and relaxations of candidate slabs, 4 runs: from 3.4 min (at most 128 atoms, 1 face) to 6.5 min (at most 128 atoms, 3 faces) on 16 vCPUs (Intel Xeon), summing to 20 min.", "r²SCAN single point, 20 runs: from 40 s (116 atoms, 2 k-points, cell with vacuum) to 18 min (174 atoms, 27 k-points, cell with vacuum) on 16 vCPUs (AMD EPYC), summing to 2.0 h.", "r²SCAN single point, 2 runs (58 atoms, 20 k-points): 58 to 62 s each on 4 vCPUs (AMD EPYC).", "r²SCAN relaxation in a fixed cell, 7 runs (cell with vacuum): from 1.8 min (116 atoms, 3 k-points, 7 steps) to 12 min (232 atoms, 6 k-points, 10 steps) on 16 vCPUs (AMD EPYC), summing to 41 min.", "r²SCAN single point with band energies, 4 runs: from 19 s (58 atoms, 50 k-points, bands at 1 k-point) to 18 min (174 atoms, 27 k-points, bands at 11 k-points, cell with vacuum) on 16 vCPUs (AMD EPYC), summing to 36 min.", "r²SCAN single point with band energies (58 atoms, 16 k-points, bands at 1 k-point): 26 s on 4 vCPUs (AMD EPYC).", "HSE06 single point (58 atoms, 16 k-points): 45 s on 16 vCPUs (AMD EPYC).", "HSE06 single point, 3 runs (116 atoms, cell with vacuum): from 41 min (2 k-points) to 2.6 h (4 k-points) on 32 vCPUs, summing to 4.7 h.", "Together these used 207 vCPU-hours.", "These runs were for 5 cuts of its faces together."]}}